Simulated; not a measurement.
{"material": "amorphous Al₀.₆Si₀.₄O₁.₇ on GaN", "family": "amorphous insulators on GaN and silicon carbide", "design": {"channel": "GaN", "host": "Al", "guest": "Si", "share": 0.4, "nitrogen": 0}, "what": "one periodic stack of amorphous Al₀.₆Si₀.₄O₁.₇ and GaN(0001), with two interfaces", "formula": "Al28Ga120H18N120O89Si19", "method": "Quenched from the melt with the learned potential PET-MAD, and partly relaxed in r²SCAN with the channel's inner planes held. The barriers use this stack's line-up, HSE06 edges for the channel, and dielectric-dependent PBE0 edges for the vibrating glass. The channel is two mirrored halves, whose backs are capped with hydrogen and face each other across a gap.", "check_against_measurements": {"summary": "Barriers for holes were compared with 18 photoemission values from three groups, mostly of simple oxides on GaN. A change of insulator within one group's values was 0.63 eV off, against 1.03 eV for predicting no change, but among the metal oxides alone it was hardly better than predicting no change. Barriers for electrons failed the same check (1.6 eV off, no better than no change), and oxynitrides, the interface's own dipole and the other properties are unchecked.", "properties": {"barrier for holes": {"bar": "missed, with an error in a change of 0.63 eV, where 0.5 was allowed and predicting no change gives 1.03", "least_change_taken_as_resolved": "0.65 eV"}}, "failed": {"barrier for electrons": "an error in a change of 1.63 eV, against a bar of 0.50 and 1.60 for predicting no change"}}, "known_limit": "Against 12 measured cases on GaN and SiC, ten of this method's conduction edges were within about 0.8 eV, as often high as low. MgO's was about 3 eV too low, and that of an oxide of Al and Ti 1.5 eV too high. So a change in the barrier for electrons between insulators was no better than predicting none.", "caveats": ["By our own rule, a cell is partly crystallised if its cations' strongest Bragg peak is over half a perfect crystal's. Glassy ones have 0.15 to 0.4 of it, and some lie between.", "The hybrid's gaps of these glasses can miss those of real films by about 2 eV either way. Silica's is 9.9 eV against a measured 8.9 (Afanas'ev and Stesmans, 2000), and MgO's barriers on GaN are 2.3 eV for holes and 0.1 for electrons, against a measured 1.2 and 2.8 (Supardan and colleagues, 2019)."], "against_photoemission": "This very pair wasn't compared. In the check's Al₂O₃ on GaN, the insulator's conduction edge over the channel's valence edge is 0.13 eV above the median of 3 series of measurements (whose values span 0.8 eV), and the barrier for holes is within 0.1 eV of the median of 2 series of measurements (whose values span 0.8 eV). In the check's Al₀.₆₄Ti₀.₃₆O₁.₆₈ on GaN, the insulator's conduction edge over the channel's valence edge is 1.55 eV above one group's measured value, and the barrier for holes is 0.66 eV above one group's measured value. This design may miss by another amount.", "quench_ps": 13.8, "partly_crystallised": false, "strongest_bragg_peak_of_the_cations": 0.191, "barriers_ev": {"electrons": 4.793, "holes": 0.191}, "r2scan_gap_at_one_k_point_ev": 0.209, "largest_force_left_ev_angstrom": 0.263, "structure_from_learned_potential": {"lattice_angstrom": [[9.567, 5.524, 0.0], [-9.567, 5.524, 0.0], [0.0, 0.0, 47.81]], "sites_fractional": [["Ga", 0.0127, 0.5058, 0.5879], ["Ga", 0.1728, 0.8391, 0.5876], ["Ga", 0.9923, 0.9937, 0.587], ["Ga", 0.1566, 0.3272, 0.5843], ["Ga", 0.3328, 0.6749, 0.5882], ["Ga", 0.331, 0.1654, 0.5891], ["Ga", 0.4951, 0.5059, 0.5869], ["Ga", 0.6662, 0.8321, 0.583], ["Ga", 0.5029, 0.0058, 0.5844], ["Ga", 0.6706, 0.3403, 0.5861], ["Ga", 0.8324, 0.6637, 0.5856], ["Ga", 0.8326, 0.1681, 0.584], ["N", 0.1708, 0.6737, 0.5729], ["N", 0.3369, 0.0083, 0.5729], ["N", 0.1635, 0.1606, 0.5738], ["N", 0.3264, 0.5019, 0.5743], ["N", 0.5003, 0.8366, 0.5724], ["N", 0.4986, 0.337, 0.576], ["N", 0.6648, 0.6606, 0.5719], ["N", 0.8322, 0.0012, 0.572], ["N", 0.6687, 0.1738, 0.5728], ["N", 0.8413, 0.5018, 0.5741], ["N", 0.0002, 0.8321, 0.5746], ["N", 0.9972, 0.3349, 0.5722], ["Ga", 0.1676, 0.6678, 0.5325], ["Ga", 0.3332, 0.0013, 0.5324], ["Ga", 0.1666, 0.165, 0.5326], ["Ga", 0.3326, 0.5011, 0.5327], ["Ga", 0.4991, 0.8332, 0.5319], ["Ga", 0.4991, 0.3333, 0.5332], ["Ga", 0.6663, 0.665, 0.5315], ["Ga", 0.8339, 0.0003, 0.5315], ["Ga", 0.6668, 0.1675, 0.5318], ["Ga", 0.8353, 0.5003, 0.5326], ["Ga", 0.0007, 0.8334, 0.5328], ["Ga", 0.9998, 0.3343, 0.5316], ["N", 0.0, 0.5, 0.5192], ["N", 0.1667, 0.8333, 0.5192], ["N", 0.0, 0.0, 0.5192], ["N", 0.1667, 0.3333, 0.5192], ["N", 0.3333, 0.6667, 0.5192], ["N", 0.3333, 0.1667, 0.5192], ["N", 0.5, 0.5, 0.5192], ["N", 0.6667, 0.8333, 0.5192], ["N", 0.5, 0.0, 0.5192], ["N", 0.6667, 0.3333, 0.5192], ["N", 0.8333, 0.6667, 0.5192], ["N", 0.8333, 0.1667, 0.5192], ["Ga", 0.0, 0.5, 0.4782], ["Ga", 0.1667, 0.8333, 0.4782], ["Ga", 0.0, 0.0, 0.4782], ["Ga", 0.1667, 0.3333, 0.4782], ["Ga", 0.3333, 0.6667, 0.4782], ["Ga", 0.3333, 0.1667, 0.4782], ["Ga", 0.5, 0.5, 0.4782], ["Ga", 0.6667, 0.8333, 0.4782], ["Ga", 0.5, 0.0, 0.4782], ["Ga", 0.6667, 0.3333, 0.4782], ["Ga", 0.8333, 0.6667, 0.4782], ["Ga", 0.8333, 0.1667, 0.4782], ["N", 0.1667, 0.6667, 0.4648], ["N", 0.3333, 1.0, 0.4648], ["N", 0.1667, 0.1667, 0.4648], ["N", 0.3333, 0.5, 0.4648], ["N", 0.5, 0.8333, 0.4648], ["N", 0.5, 0.3333, 0.4648], ["N", 0.6667, 0.6667, 0.4648], ["N", 0.8333, 1.0, 0.4648], ["N", 0.6667, 0.1667, 0.4648], ["N", 0.8333, 0.5, 0.4648], ["N", 0.0, 0.8333, 0.4648], ["N", 1.0, 0.3333, 0.4648], ["Ga", 0.1667, 0.6667, 0.4239], ["Ga", 0.3333, 1.0, 0.4239], ["Ga", 0.1667, 0.1667, 0.4239], ["Ga", 0.3333, 0.5, 0.4239], ["Ga", 0.5, 0.8333, 0.4239], ["Ga", 0.5, 0.3333, 0.4239], ["Ga", 0.6667, 0.6667, 0.4239], ["Ga", 0.8333, 1.0, 0.4239], ["Ga", 0.6667, 0.1667, 0.4239], ["Ga", 0.8333, 0.5, 0.4239], ["Ga", 0.0, 0.8333, 0.4239], ["Ga", 1.0, 0.3333, 0.4239], ["N", 0.0, 0.5, 0.4105], ["N", 0.1667, 0.8333, 0.4105], ["N", 0.0, 0.0, 0.4105], ["N", 0.1667, 0.3333, 0.4105], ["N", 0.3333, 0.6667, 0.4105], ["N", 0.3333, 0.1667, 0.4105], ["N", 0.5, 0.5, 0.4105], ["N", 0.6667, 0.8333, 0.4105], ["N", 0.5, 0.0, 0.4105], ["N", 0.6667, 0.3333, 0.4105], ["N", 0.8333, 0.6667, 0.4105], ["N", 0.8333, 0.1667, 0.4105], ["Ga", 0.0, 0.5, 0.3696], ["Ga", 0.1667, 0.8333, 0.3696], ["Ga", 0.0, 0.0, 0.3696], ["Ga", 0.1667, 0.3333, 0.3696], ["Ga", 0.3333, 0.6667, 0.3696], ["Ga", 0.3333, 0.1667, 0.3696], ["Ga", 0.5, 0.5, 0.3696], ["Ga", 0.6667, 0.8333, 0.3696], ["Ga", 0.5, 0.0, 0.3696], ["Ga", 0.6667, 0.3333, 0.3696], ["Ga", 0.8333, 0.6667, 0.3696], ["Ga", 0.8333, 0.1667, 0.3696], ["N", 0.1667, 0.6667, 0.3562], ["N", 0.3333, 1.0, 0.3562], ["N", 0.1667, 0.1667, 0.3562], ["N", 0.3333, 0.5, 0.3562], ["N", 0.5, 0.8333, 0.3562], ["N", 0.5, 0.3333, 0.3562], ["N", 0.6667, 0.6667, 0.3562], ["N", 0.8333, 1.0, 0.3562], ["N", 0.6667, 0.1667, 0.3562], ["N", 0.8333, 0.5, 0.3562], ["N", 0.0, 0.8333, 0.3562], ["N", 1.0, 0.3333, 0.3562], ["H", 0.3333, 1.0, 0.3348], ["H", 0.1667, 0.1667, 0.3348], ["H", 0.3333, 0.5, 0.3348], ["H", 0.5, 0.8333, 0.3348], ["H", 0.6667, 0.6667, 0.3348], ["H", 0.6667, 0.1667, 0.3348], ["H", 0.8333, 0.5, 0.3348], ["H", 0.0, 0.8333, 0.3348], ["H", 1.0, 0.3333, 0.3348], ["Ga", 0.993, 0.5083, 0.9994], ["Ga", 0.1707, 0.84, 0.0014], ["Ga", 0.0052, 0.9995, 0.0068], ["Ga", 0.1515, 0.3223, 0.9967], ["Ga", 0.3269, 0.6672, 0.9956], ["Ga", 0.3398, 0.1739, 0.9997], ["Ga", 0.5002, 0.5043, 0.9992], ["Ga", 0.6763, 0.8551, 0.0004], ["Ga", 0.5027, 0.0061, 0.0009], ["Ga", 0.6636, 0.3372, 0.0016], ["Ga", 0.8306, 0.6747, 0.0013], ["Ga", 0.8343, 0.1569, 0.001], ["N", 0.1664, 0.6685, 0.0123], ["N", 0.3363, 0.0057, 0.0137], ["N", 0.1711, 0.1703, 0.0131], ["N", 0.3232, 0.4972, 0.0089], ["N", 0.4952, 0.8317, 0.0114], ["N", 0.5007, 0.3393, 0.0149], ["N", 0.6623, 0.6775, 0.0126], ["N", 0.8445, 0.0021, 0.0177], ["N", 0.6704, 0.1715, 0.0132], ["N", 0.8278, 0.5049, 0.0143], ["N", 0.007, 0.8359, 0.016], ["N", 0.9937, 0.3377, 0.0117], ["Ga", 0.1671, 0.6665, 0.0538], ["Ga", 0.3337, 0.0011, 0.0545], ["Ga", 0.169, 0.1689, 0.0547], ["Ga", 0.3317, 0.4999, 0.0526], ["Ga", 0.4986, 0.832, 0.0535], ["Ga", 0.5003, 0.3342, 0.0549], ["Ga", 0.6659, 0.668, 0.0538], ["Ga", 0.8336, 0.9998, 0.057], ["Ga", 0.6673, 0.1676, 0.0544], ["Ga", 0.8327, 0.5004, 0.0547], ["Ga", 0.0009, 0.8327, 0.0561], ["Ga", 0.9994, 0.3343, 0.0535], ["N", 0.0, 0.5, 0.0677], ["N", 0.1667, 0.8333, 0.0677], ["N", 0.0, 0.0, 0.0677], ["N", 0.1667, 0.3333, 0.0677], ["N", 0.3333, 0.6667, 0.0677], ["N", 0.3333, 0.1667, 0.0677], ["N", 0.5, 0.5, 0.0677], ["N", 0.6667, 0.8333, 0.0677], ["N", 0.5, 0.0, 0.0677], ["N", 0.6667, 0.3333, 0.0677], ["N", 0.8333, 0.6667, 0.0677], ["N", 0.8333, 0.1667, 0.0677], ["Ga", 0.0, 0.5, 0.1086], ["Ga", 0.1667, 0.8333, 0.1086], ["Ga", 0.0, 0.0, 0.1086], ["Ga", 0.1667, 0.3333, 0.1086], ["Ga", 0.3333, 0.6667, 0.1086], ["Ga", 0.3333, 0.1667, 0.1086], ["Ga", 0.5, 0.5, 0.1086], ["Ga", 0.6667, 0.8333, 0.1086], ["Ga", 0.5, 0.0, 0.1086], ["Ga", 0.6667, 0.3333, 0.1086], ["Ga", 0.8333, 0.6667, 0.1086], ["Ga", 0.8333, 0.1667, 0.1086], ["N", 0.1667, 0.6667, 0.122], ["N", 0.3333, 1.0, 0.122], ["N", 0.1667, 0.1667, 0.122], ["N", 0.3333, 0.5, 0.122], ["N", 0.5, 0.8333, 0.122], ["N", 0.5, 0.3333, 0.122], ["N", 0.6667, 0.6667, 0.122], ["N", 0.8333, 1.0, 0.122], ["N", 0.6667, 0.1667, 0.122], ["N", 0.8333, 0.5, 0.122], ["N", 0.0, 0.8333, 0.122], ["N", 1.0, 0.3333, 0.122], ["Ga", 0.1667, 0.6667, 0.163], ["Ga", 0.3333, 1.0, 0.163], ["Ga", 0.1667, 0.1667, 0.163], ["Ga", 0.3333, 0.5, 0.163], ["Ga", 0.5, 0.8333, 0.163], ["Ga", 0.5, 0.3333, 0.163], ["Ga", 0.6667, 0.6667, 0.163], ["Ga", 0.8333, 1.0, 0.163], ["Ga", 0.6667, 0.1667, 0.163], ["Ga", 0.8333, 0.5, 0.163], ["Ga", 0.0, 0.8333, 0.163], ["Ga", 1.0, 0.3333, 0.163], ["N", 0.0, 0.5, 0.1764], ["N", 0.1667, 0.8333, 0.1764], ["N", 0.0, 0.0, 0.1764], ["N", 0.1667, 0.3333, 0.1764], ["N", 0.3333, 0.6667, 0.1764], ["N", 0.3333, 0.1667, 0.1764], ["N", 0.5, 0.5, 0.1764], ["N", 0.6667, 0.8333, 0.1764], ["N", 0.5, 0.0, 0.1764], ["N", 0.6667, 0.3333, 0.1764], ["N", 0.8333, 0.6667, 0.1764], ["N", 0.8333, 0.1667, 0.1764], ["Ga", 0.0, 0.5, 0.2173], ["Ga", 0.1667, 0.8333, 0.2173], ["Ga", 0.0, 0.0, 0.2173], ["Ga", 0.1667, 0.3333, 0.2173], ["Ga", 0.3333, 0.6667, 0.2173], ["Ga", 0.3333, 0.1667, 0.2173], ["Ga", 0.5, 0.5, 0.2173], ["Ga", 0.6667, 0.8333, 0.2173], ["Ga", 0.5, 0.0, 0.2173], ["Ga", 0.6667, 0.3333, 0.2173], ["Ga", 0.8333, 0.6667, 0.2173], ["Ga", 0.8333, 0.1667, 0.2173], ["N", 0.1667, 0.6667, 0.2307], ["N", 0.3333, 1.0, 0.2307], ["N", 0.1667, 0.1667, 0.2307], ["N", 0.3333, 0.5, 0.2307], ["N", 0.5, 0.8333, 0.2307], ["N", 0.5, 0.3333, 0.2307], ["N", 0.6667, 0.6667, 0.2307], ["N", 0.8333, 1.0, 0.2307], ["N", 0.6667, 0.1667, 0.2307], ["N", 0.8333, 0.5, 0.2307], ["N", 0.0, 0.8333, 0.2307], ["N", 1.0, 0.3333, 0.2307], ["H", 0.3333, 1.0, 0.252], ["H", 0.1667, 0.1667, 0.252], ["H", 0.3333, 0.5, 0.252], ["H", 0.5, 0.8333, 0.252], ["H", 0.6667, 0.6667, 0.252], ["H", 0.6667, 0.1667, 0.252], ["H", 0.8333, 0.5, 0.252], ["H", 0.0, 0.8333, 0.252], ["H", 1.0, 0.3333, 0.252], ["O", 0.9744, 0.2302, 0.8501], ["O", 0.1889, 0.0102, 0.8251], ["O", 0.8444, 0.7531, 0.7578], ["Al", 0.9604, 0.3535, 0.8297], ["Al", 0.6849, 0.0293, 0.7392], ["O", 0.738, 0.0116, 0.9737], ["O", 0.2967, 0.9639, 0.7673], ["O", 0.6371, 0.9063, 0.7112], ["O", 0.682, 0.6259, 0.8982], ["O", 0.3553, 0.6308, 0.903], ["Si", 0.015, 0.2787, 0.9369], ["Al", 0.2975, 0.3476, 0.6366], ["O", 0.8103, 0.6421, 0.6251], ["O", 0.4421, 0.1742, 0.6754], ["Si", 0.5786, 0.7563, 0.6986], ["Al", 0.0025, 0.9684, 0.6891], ["Si", 0.5281, 0.9764, 0.8969], ["O", 0.0927, 0.3003, 0.7703], ["Si", 0.2192, 0.3226, 0.7506], ["O", 0.3721, 0.9093, 0.9108], ["O", 0.5822, 0.1473, 0.8936], ["O", 0.958, 0.9543, 0.7228], ["O", 0.4308, 0.4899, 0.8693], ["O", 0.8306, 0.168, 0.6236], ["Si", 0.4456, 0.3186, 0.7841], ["Si", 0.5513, 0.1984, 0.8638], ["Al", 0.2464, 0.7065, 0.8217], ["O", 0.8672, 0.264, 0.8009], ["O", 0.378, 0.1169, 0.8607], ["O", 0.3115, 0.7692, 0.7251], ["Si", 0.3137, 0.7501, 0.6929], ["Si", 0.9709, 0.5945, 0.799], ["Si", 0.9173, 0.663, 0.7458], ["O", 0.0789, 0.3945, 0.6705], ["Si", 0.9149, 0.9255, 0.7554], ["Al", 0.7944, 0.4872, 0.8501], ["O", 0.3074, 0.7005, 0.9537], ["Si", 0.4998, 0.3408, 0.9487], ["O", 0.4387, 0.511, 0.6267], ["O", 0.6135, 0.1508, 0.8386], ["O", 0.1468, 0.2473, 0.7211], ["Al", 0.3682, 0.8832, 0.6389], ["O", 0.3256, 0.2019, 0.6288], ["O", 0.5234, 0.0329, 0.6233], ["Si", 0.3302, 0.5546, 0.8713], ["O", 0.9127, 0.5075, 0.6583], ["O", 0.3351, 0.4826, 0.7427], ["Si", 0.3, 0.156, 0.6649], ["O", 0.2218, 0.8688, 0.6237], ["O", 0.8777, 0.7994, 0.6751], ["O", 0.9669, 0.7682, 0.9165], ["O", 0.1642, 0.0168, 0.6735], ["O", 0.5514, 0.7407, 0.7621], ["O", 0.8178, 0.2019, 0.7403], ["O", 0.3248, 0.7354, 0.7837], ["Al", 0.5103, 0.5764, 0.752], ["O", 0.5786, 0.8625, 0.8122], ["O", 0.6523, 0.3392, 0.9609], ["O", 0.1612, 0.753, 0.8541], ["Al", 0.6828, 0.1752, 0.6386], ["Al", 0.2641, 0.9346, 0.847], ["O", 0.3723, 0.1996, 0.9623], ["Si", 0.0824, 0.2611, 0.8748], ["O", 0.6404, 0.9735, 0.9178], ["Al", 0.2336, 0.7866, 0.7565], ["O", 0.0717, 0.5364, 0.8129], ["O", 0.0914, 0.5229, 0.6227], ["O", 0.1383, 0.442, 0.9386], ["Al", 0.5453, 0.4632, 0.8884], ["O", 0.0122, 0.2107, 0.9072], ["Al", 0.819, 0.4091, 0.943], ["O", 0.3673, 0.901, 0.8247], ["O", 0.9625, 0.5447, 0.9621], ["O", 0.6194, 0.374, 0.8639], ["O", 0.3975, 0.9048, 0.6757], ["O", 0.0813, 0.762, 0.74], ["O", 0.6095, 0.6439, 0.7148], ["O", 0.5375, 0.0878, 0.726], ["Al", 0.7517, 0.6374, 0.6957], ["O", 0.3899, 0.3012, 0.8162], ["O", 0.8082, 0.4932, 0.9148], ["O", 0.115, 0.6277, 0.9094], ["Al", 0.9641, 0.1391, 0.6385], ["Si", 0.0663, 0.5205, 0.6565], ["Al", 0.3395, 0.8805, 0.9456], ["Al", 0.4751, 0.0808, 0.7603], ["O", 0.6779, 0.5124, 0.6685], ["O", 0.9115, 0.5466, 0.7677], ["O", 0.5537, 0.9733, 0.7672], ["O", 0.822, 0.0033, 0.7617], ["O", 0.6591, 0.7845, 0.6196], ["O", 0.8729, 0.7398, 0.9668], ["Si", 0.2294, 0.5979, 0.9242], ["Al", 0.799, 0.7995, 0.6426], ["O", 0.9256, 0.444, 0.8584], ["O", 0.1828, 0.2015, 0.8666], ["O", 0.4162, 0.6824, 0.6852], ["O", 0.5469, 0.4777, 0.7742], ["O", 0.0448, 0.2158, 0.9653], ["Si", 0.5019, 0.8199, 0.7827], ["Al", 0.5226, 0.0883, 0.6908], ["O", 0.6407, 0.7545, 0.6668], ["O", 0.1269, 0.2783, 0.6227], ["O", 0.8347, 0.5535, 0.8173], ["O", 0.6772, 0.1505, 0.6729], ["Al", 0.911, 0.2105, 0.7706], ["Al", 0.5458, 0.9666, 0.8342], ["Al", 0.1123, 0.2787, 0.6891], ["O", 0.5128, 0.4813, 0.9622], ["O", 0.9333, 0.9709, 0.6253], ["Al", 0.2777, 0.1831, 0.84], ["O", 0.0997, 0.7601, 0.7969], ["O", 0.7009, 0.349, 0.6262], ["O", 0.4995, 0.0105, 0.9619], ["Al", 0.0436, 0.6144, 0.8752], ["O", 0.3207, 0.6317, 0.8439], ["O", 0.1768, 0.8464, 0.9616], ["Al", 0.1572, 0.944, 0.7902], ["Si", 0.8315, 0.6421, 0.9023], ["Si", 0.7748, 0.5001, 0.6457], ["O", 0.1686, 0.4306, 0.8777], ["O", 0.8912, 0.6399, 0.8711], ["Al", 0.5047, 0.6873, 0.6413], ["O", 0.985, 0.1147, 0.6736], ["O", 0.2742, 0.2937, 0.6711], ["O", 0.3045, 0.2508, 0.764], ["O", 0.5267, 0.9073, 0.8682], ["O", 0.5211, 0.2285, 0.7787], ["Al", 0.0014, 0.7254, 0.9489], ["O", 0.0427, 0.9894, 0.7767], ["O", 0.8353, 0.5863, 0.7178], ["Al", 0.6761, 0.0695, 0.9467], ["O", 0.3882, 0.7369, 0.6265], ["O", 0.1784, 0.6637, 0.6726], ["O", 0.4925, 0.3435, 0.9158], ["O", 0.846, 0.2578, 0.9428]]}, "structure_after_r2scan": {"lattice_angstrom": [[9.567, 5.524, 0.0], [-9.567, 5.524, 0.0], [0.0, 0.0, 47.81]], "sites_fractional": [["Ga", 0.0124, 0.5013, 0.5884], ["Ga", 0.1718, 0.8354, 0.5881], ["Ga", 0.991, 0.9899, 0.5874], ["Ga", 0.1548, 0.3236, 0.5853], ["Ga", 0.3323, 0.6708, 0.5892], ["Ga", 0.3296, 0.1626, 0.5888], ["Ga", 0.4947, 0.5035, 0.5883], ["Ga", 0.6645, 0.8277, 0.5842], ["Ga", 0.5018, 0.002, 0.5849], ["Ga", 0.6696, 0.3356, 0.5867], ["Ga", 0.8309, 0.6584, 0.5857], ["Ga", 0.8309, 0.1639, 0.5851], ["N", 0.1702, 0.6695, 0.5733], ["N", 0.336, 0.0052, 0.5729], ["N", 0.1619, 0.1577, 0.5736], ["N", 0.3258, 0.4981, 0.5747], ["N", 0.4994, 0.833, 0.5727], ["N", 0.4987, 0.3351, 0.5761], ["N", 0.664, 0.6569, 0.5719], ["N", 0.8303, 0.9973, 0.5724], ["N", 0.6677, 0.1701, 0.5729], ["N", 0.8405, 0.497, 0.5741], ["N", 0.9991, 0.8284, 0.5746], ["N", 0.9957, 0.3304, 0.5725], ["Ga", 0.1677, 0.6674, 0.533], ["Ga", 0.3332, 0.001, 0.5326], ["Ga", 0.1662, 0.1648, 0.5328], ["Ga", 0.3325, 0.5008, 0.5332], ["Ga", 0.4992, 0.8328, 0.5323], ["Ga", 0.4993, 0.3337, 0.5336], ["Ga", 0.666, 0.6646, 0.5319], ["Ga", 0.8334, 0.9998, 0.532], ["Ga", 0.6668, 0.1672, 0.5321], ["Ga", 0.8353, 0.4997, 0.5329], ["Ga", 0.0006, 0.8331, 0.5331], ["Ga", 0.9996, 0.3337, 0.5321], ["N", 0.0, 0.5, 0.5192], ["N", 0.1667, 0.8333, 0.5192], ["N", 0.0, 0.0, 0.5192], ["N", 0.1667, 0.3333, 0.5192], ["N", 0.3333, 0.6667, 0.5192], ["N", 0.3333, 0.1667, 0.5192], ["N", 0.5, 0.5, 0.5192], ["N", 0.6667, 0.8333, 0.5192], ["N", 0.5, 0.0, 0.5192], ["N", 0.6667, 0.3333, 0.5192], ["N", 0.8333, 0.6667, 0.5192], ["N", 0.8333, 0.1667, 0.5192], ["Ga", 0.0, 0.5, 0.4782], ["Ga", 0.1667, 0.8333, 0.4782], ["Ga", 0.0, 0.0, 0.4782], ["Ga", 0.1667, 0.3333, 0.4782], ["Ga", 0.3333, 0.6667, 0.4782], ["Ga", 0.3333, 0.1667, 0.4782], ["Ga", 0.5, 0.5, 0.4782], ["Ga", 0.6667, 0.8333, 0.4782], ["Ga", 0.5, 0.0, 0.4782], ["Ga", 0.6667, 0.3333, 0.4782], ["Ga", 0.8333, 0.6667, 0.4782], ["Ga", 0.8333, 0.1667, 0.4782], ["N", 0.1667, 0.6667, 0.4648], ["N", 0.3333, 1.0, 0.4648], ["N", 0.1667, 0.1667, 0.4648], ["N", 0.3333, 0.5, 0.4648], ["N", 0.5, 0.8333, 0.4648], ["N", 0.5, 0.3333, 0.4648], ["N", 0.6667, 0.6667, 0.4648], ["N", 0.8333, 1.0, 0.4648], ["N", 0.6667, 0.1667, 0.4648], ["N", 0.8333, 0.5, 0.4648], ["N", 0.0, 0.8333, 0.4648], ["N", 1.0, 0.3333, 0.4648], ["Ga", 0.1667, 0.6667, 0.4239], ["Ga", 0.3333, 1.0, 0.4239], ["Ga", 0.1667, 0.1667, 0.4239], ["Ga", 0.3333, 0.5, 0.4239], ["Ga", 0.5, 0.8333, 0.4239], ["Ga", 0.5, 0.3333, 0.4239], ["Ga", 0.6667, 0.6667, 0.4239], ["Ga", 0.8333, 1.0, 0.4239], ["Ga", 0.6667, 0.1667, 0.4239], ["Ga", 0.8333, 0.5, 0.4239], ["Ga", 0.0, 0.8333, 0.4239], ["Ga", 1.0, 0.3333, 0.4239], ["N", 0.0, 0.5, 0.4105], ["N", 0.1667, 0.8333, 0.4105], ["N", 0.0, 0.0, 0.4105], ["N", 0.1667, 0.3333, 0.4105], ["N", 0.3333, 0.6667, 0.4105], ["N", 0.3333, 0.1667, 0.4105], ["N", 0.5, 0.5, 0.4105], ["N", 0.6667, 0.8333, 0.4105], ["N", 0.5, 0.0, 0.4105], ["N", 0.6667, 0.3333, 0.4105], ["N", 0.8333, 0.6667, 0.4105], ["N", 0.8333, 0.1667, 0.4105], ["Ga", 0.0, 0.5, 0.3696], ["Ga", 0.1667, 0.8333, 0.3696], ["Ga", 0.0, 0.0, 0.3696], ["Ga", 0.1667, 0.3333, 0.3696], ["Ga", 0.3333, 0.6667, 0.3696], ["Ga", 0.3333, 0.1667, 0.3696], ["Ga", 0.5, 0.5, 0.3696], ["Ga", 0.6667, 0.8333, 0.3696], ["Ga", 0.5, 0.0, 0.3696], ["Ga", 0.6667, 0.3333, 0.3696], ["Ga", 0.8333, 0.6667, 0.3696], ["Ga", 0.8333, 0.1667, 0.3696], ["N", 0.1667, 0.6667, 0.3562], ["N", 0.3333, 1.0, 0.3562], ["N", 0.1667, 0.1667, 0.3562], ["N", 0.3333, 0.5, 0.3562], ["N", 0.5, 0.8333, 0.3562], ["N", 0.5, 0.3333, 0.3562], ["N", 0.6667, 0.6667, 0.3562], ["N", 0.8333, 1.0, 0.3562], ["N", 0.6667, 0.1667, 0.3562], ["N", 0.8333, 0.5, 0.3562], ["N", 0.0, 0.8333, 0.3562], ["N", 1.0, 0.3333, 0.3562], ["H", 0.3333, 1.0, 0.3348], ["H", 0.1667, 0.1667, 0.3348], ["H", 0.3333, 0.5, 0.3348], ["H", 0.5, 0.8333, 0.3348], ["H", 0.6667, 0.6667, 0.3348], ["H", 0.6667, 0.1667, 0.3348], ["H", 0.8333, 0.5, 0.3348], ["H", 0.0, 0.8333, 0.3348], ["H", 1.0, 0.3333, 0.3348], ["Ga", 0.9943, 0.5026, 0.0001], ["Ga", 0.1671, 0.8347, 0.9991], ["Ga", 0.0061, 0.0015, 0.0055], ["Ga", 0.1519, 0.3199, 0.9974], ["Ga", 0.3271, 0.6639, 0.9959], ["Ga", 0.3406, 0.1707, 0.0001], ["Ga", 0.5014, 0.5006, 0.9989], ["Ga", 0.6759, 0.8517, 0.0004], ["Ga", 0.5016, 0.0024, 0.0001], ["Ga", 0.6655, 0.3344, 0.0018], ["Ga", 0.8336, 0.6696, 0.9995], ["Ga", 0.8352, 0.1535, 0.0005], ["N", 0.1666, 0.6665, 0.0124], ["N", 0.3341, 0.0002, 0.0131], ["N", 0.1731, 0.1693, 0.0135], ["N", 0.3251, 0.495, 0.0092], ["N", 0.4955, 0.829, 0.0118], ["N", 0.5024, 0.3368, 0.0151], ["N", 0.6659, 0.6749, 0.0117], ["N", 0.8448, 1.0, 0.0177], ["N", 0.6701, 0.1672, 0.0131], ["N", 0.8293, 0.5012, 0.0146], ["N", 0.0062, 0.8361, 0.0145], ["N", 0.9943, 0.333, 0.0126], ["Ga", 0.1672, 0.6668, 0.0535], ["Ga", 0.333, 0.9998, 0.0539], ["Ga", 0.1688, 0.1683, 0.0546], ["Ga", 0.3318, 0.4996, 0.0524], ["Ga", 0.4984, 0.8318, 0.0534], ["Ga", 0.5005, 0.3339, 0.0548], ["Ga", 0.6668, 0.6679, 0.0532], ["Ga", 0.834, 0.9999, 0.0568], ["Ga", 0.6671, 0.167, 0.0541], ["Ga", 0.8327, 0.5001, 0.0546], ["Ga", 0.001, 0.8329, 0.0549], ["Ga", 0.9992, 0.3336, 0.0536], ["N", 0.0, 0.5, 0.0677], ["N", 0.1667, 0.8333, 0.0677], ["N", 0.0, 0.0, 0.0677], ["N", 0.1667, 0.3333, 0.0677], ["N", 0.3333, 0.6667, 0.0677], ["N", 0.3333, 0.1667, 0.0677], ["N", 0.5, 0.5, 0.0677], ["N", 0.6667, 0.8333, 0.0677], ["N", 0.5, 0.0, 0.0677], ["N", 0.6667, 0.3333, 0.0677], ["N", 0.8333, 0.6667, 0.0677], ["N", 0.8333, 0.1667, 0.0677], ["Ga", 0.0, 0.5, 0.1086], ["Ga", 0.1667, 0.8333, 0.1086], ["Ga", 0.0, 0.0, 0.1086], ["Ga", 0.1667, 0.3333, 0.1086], ["Ga", 0.3333, 0.6667, 0.1086], ["Ga", 0.3333, 0.1667, 0.1086], ["Ga", 0.5, 0.5, 0.1086], ["Ga", 0.6667, 0.8333, 0.1086], ["Ga", 0.5, 0.0, 0.1086], ["Ga", 0.6667, 0.3333, 0.1086], ["Ga", 0.8333, 0.6667, 0.1086], ["Ga", 0.8333, 0.1667, 0.1086], ["N", 0.1667, 0.6667, 0.122], ["N", 0.3333, 1.0, 0.122], ["N", 0.1667, 0.1667, 0.122], ["N", 0.3333, 0.5, 0.122], ["N", 0.5, 0.8333, 0.122], ["N", 0.5, 0.3333, 0.122], ["N", 0.6667, 0.6667, 0.122], ["N", 0.8333, 1.0, 0.122], ["N", 0.6667, 0.1667, 0.122], ["N", 0.8333, 0.5, 0.122], ["N", 0.0, 0.8333, 0.122], ["N", 1.0, 0.3333, 0.122], ["Ga", 0.1667, 0.6667, 0.163], ["Ga", 0.3333, 1.0, 0.163], ["Ga", 0.1667, 0.1667, 0.163], ["Ga", 0.3333, 0.5, 0.163], ["Ga", 0.5, 0.8333, 0.163], ["Ga", 0.5, 0.3333, 0.163], ["Ga", 0.6667, 0.6667, 0.163], ["Ga", 0.8333, 1.0, 0.163], ["Ga", 0.6667, 0.1667, 0.163], ["Ga", 0.8333, 0.5, 0.163], ["Ga", 0.0, 0.8333, 0.163], ["Ga", 1.0, 0.3333, 0.163], ["N", 0.0, 0.5, 0.1764], ["N", 0.1667, 0.8333, 0.1764], ["N", 0.0, 0.0, 0.1764], ["N", 0.1667, 0.3333, 0.1764], ["N", 0.3333, 0.6667, 0.1764], ["N", 0.3333, 0.1667, 0.1764], ["N", 0.5, 0.5, 0.1764], ["N", 0.6667, 0.8333, 0.1764], ["N", 0.5, 0.0, 0.1764], ["N", 0.6667, 0.3333, 0.1764], ["N", 0.8333, 0.6667, 0.1764], ["N", 0.8333, 0.1667, 0.1764], ["Ga", 0.0, 0.5, 0.2173], ["Ga", 0.1667, 0.8333, 0.2173], ["Ga", 0.0, 0.0, 0.2173], ["Ga", 0.1667, 0.3333, 0.2173], ["Ga", 0.3333, 0.6667, 0.2173], ["Ga", 0.3333, 0.1667, 0.2173], ["Ga", 0.5, 0.5, 0.2173], ["Ga", 0.6667, 0.8333, 0.2173], ["Ga", 0.5, 0.0, 0.2173], ["Ga", 0.6667, 0.3333, 0.2173], ["Ga", 0.8333, 0.6667, 0.2173], ["Ga", 0.8333, 0.1667, 0.2173], ["N", 0.1667, 0.6667, 0.2307], ["N", 0.3333, 1.0, 0.2307], ["N", 0.1667, 0.1667, 0.2307], ["N", 0.3333, 0.5, 0.2307], ["N", 0.5, 0.8333, 0.2307], ["N", 0.5, 0.3333, 0.2307], ["N", 0.6667, 0.6667, 0.2307], ["N", 0.8333, 1.0, 0.2307], ["N", 0.6667, 0.1667, 0.2307], ["N", 0.8333, 0.5, 0.2307], ["N", 0.0, 0.8333, 0.2307], ["N", 1.0, 0.3333, 0.2307], ["H", 0.3333, 1.0, 0.252], ["H", 0.1667, 0.1667, 0.252], ["H", 0.3333, 0.5, 0.252], ["H", 0.5, 0.8333, 0.252], ["H", 0.6667, 0.6667, 0.252], ["H", 0.6667, 0.1667, 0.252], ["H", 0.8333, 0.5, 0.252], ["H", 0.0, 0.8333, 0.252], ["H", 1.0, 0.3333, 0.252], ["O", 0.962, 0.205, 0.8527], ["O", 0.1884, 0.9881, 0.8256], ["O", 0.8543, 0.7054, 0.7596], ["Al", 0.9618, 0.3391, 0.8336], ["Al", 0.7073, 0.9921, 0.7441], ["O", 0.7368, 0.0043, 0.9738], ["O", 0.2868, 0.9277, 0.7679], ["O", 0.6358, 0.8952, 0.7119], ["O", 0.6762, 0.6105, 0.8994], ["O", 0.3456, 0.6108, 0.9035], ["Si", 0.0113, 0.2627, 0.9376], ["Al", 0.2912, 0.3384, 0.6377], ["O", 0.8087, 0.6295, 0.6248], ["O", 0.4447, 0.1548, 0.6692], ["Si", 0.5893, 0.7487, 0.6989], ["Al", 0.0045, 0.9456, 0.6889], ["Si", 0.535, 0.9563, 0.896], ["O", 0.0985, 0.3395, 0.7657], ["Si", 0.2109, 0.3139, 0.749], ["O", 0.378, 0.889, 0.9097], ["O", 0.5858, 0.1271, 0.8934], ["O", 0.9561, 0.8995, 0.7221], ["O", 0.4247, 0.4667, 0.8711], ["O", 0.8267, 0.1583, 0.6246], ["Si", 0.4264, 0.2952, 0.7852], ["Si", 0.5498, 0.1781, 0.864], ["Al", 0.2463, 0.6846, 0.8226], ["O", 0.8706, 0.269, 0.8036], ["O", 0.3761, 0.0971, 0.8618], ["O", 0.3235, 0.7446, 0.7246], ["Si", 0.3193, 0.7337, 0.6922], ["Si", 0.9701, 0.563, 0.8003], ["Si", 0.9202, 0.6155, 0.7456], ["O", 0.074, 0.3727, 0.6705], ["Si", 0.912, 0.8756, 0.7551], ["Al", 0.7929, 0.4675, 0.8511], ["O", 0.3111, 0.6875, 0.9545], ["Si", 0.5014, 0.3309, 0.9491], ["O", 0.433, 0.5024, 0.6279], ["O", 0.6093, 0.1303, 0.8386], ["O", 0.1256, 0.2148, 0.7224], ["Al", 0.369, 0.8778, 0.6393], ["O", 0.318, 0.1941, 0.6277], ["O", 0.5232, 0.026, 0.6235], ["Si", 0.3249, 0.5319, 0.8721], ["O", 0.9138, 0.4949, 0.6583], ["O", 0.3396, 0.4553, 0.7355], ["Si", 0.2992, 0.1408, 0.6632], ["O", 0.2222, 0.8618, 0.6239], ["O", 0.8837, 0.7784, 0.6736], ["O", 0.9705, 0.7691, 0.9147], ["O", 0.1661, 0.0018, 0.6728], ["O", 0.5337, 0.7058, 0.7618], ["O", 0.8073, 0.1703, 0.7445], ["O", 0.3202, 0.7106, 0.7844], ["Al", 0.5064, 0.5497, 0.7497], ["O", 0.578, 0.8483, 0.8104], ["O", 0.6533, 0.3309, 0.9615], ["O", 0.1617, 0.7379, 0.8572], ["Al", 0.6785, 0.1657, 0.6402], ["Al", 0.2625, 0.9149, 0.8481], ["O", 0.3733, 0.1916, 0.9629], ["Si", 0.0767, 0.2358, 0.8759], ["O", 0.6427, 0.9526, 0.9182], ["Al", 0.2399, 0.7585, 0.7553], ["O", 0.0759, 0.5168, 0.8164], ["O", 0.0917, 0.5098, 0.6228], ["O", 0.1365, 0.4256, 0.9393], ["Al", 0.5458, 0.4456, 0.8886], ["O", 0.0116, 0.19, 0.9088], ["Al", 0.8189, 0.3966, 0.9436], ["O", 0.364, 0.8769, 0.8263], ["O", 0.9683, 0.519, 0.9626], ["O", 0.6194, 0.3544, 0.8652], ["O", 0.3962, 0.8886, 0.6758], ["O", 0.083, 0.7066, 0.7387], ["O", 0.6209, 0.6352, 0.7145], ["O", 0.4842, 0.0829, 0.7246], ["Al", 0.7638, 0.6236, 0.6967], ["O", 0.3825, 0.2874, 0.8181], ["O", 0.8264, 0.503, 0.9176], ["O", 0.1116, 0.6238, 0.9138], ["Al", 0.9585, 0.1262, 0.6396], ["Si", 0.0652, 0.5027, 0.6568], ["Al", 0.3423, 0.8675, 0.9443], ["Al", 0.4617, 0.0566, 0.7596], ["O", 0.6799, 0.5019, 0.6688], ["O", 0.9185, 0.5009, 0.7686], ["O", 0.5452, 0.9468, 0.764], ["O", 0.7985, 0.9218, 0.76], ["O", 0.6538, 0.7689, 0.6199], ["O", 0.8816, 0.7053, 0.9645], ["Si", 0.2268, 0.583, 0.9258], ["Al", 0.7977, 0.7863, 0.6428], ["O", 0.9263, 0.4305, 0.8621], ["O", 0.1751, 0.1744, 0.8675], ["O", 0.427, 0.6718, 0.6827], ["O", 0.534, 0.4494, 0.7732], ["O", 0.0367, 0.2035, 0.9673], ["Si", 0.4964, 0.7969, 0.7815], ["Al", 0.5173, 0.0766, 0.6912], ["O", 0.6533, 0.7568, 0.667], ["O", 0.1207, 0.266, 0.6231], ["O", 0.8308, 0.5205, 0.8175], ["O", 0.6749, 0.1353, 0.6743], ["Al", 0.9205, 0.2681, 0.7701], ["Al", 0.5454, 0.947, 0.8337], ["Al", 0.1074, 0.2563, 0.6899], ["O", 0.5122, 0.4714, 0.9622], ["O", 0.9283, 0.9598, 0.6251], ["Al", 0.2733, 0.1605, 0.8408], ["O", 0.0902, 0.7297, 0.7988], ["O", 0.7011, 0.3395, 0.6265], ["O", 0.4994, 0.9995, 0.9611], ["Al", 0.0387, 0.6046, 0.8776], ["O", 0.3222, 0.6137, 0.8451], ["O", 0.1787, 0.8295, 0.9599], ["Al", 0.1525, 0.9123, 0.7912], ["Si", 0.8312, 0.6409, 0.9021], ["Si", 0.7764, 0.4905, 0.646], ["O", 0.1635, 0.4066, 0.8781], ["O", 0.8835, 0.6244, 0.871], ["Al", 0.503, 0.6811, 0.6437], ["O", 0.9814, 0.0925, 0.6742], ["O", 0.2706, 0.2757, 0.6717], ["O", 0.2778, 0.2394, 0.7678], ["O", 0.5405, 0.8898, 0.8675], ["O", 0.4888, 0.1928, 0.7806], ["Al", 0.0082, 0.6951, 0.9437], ["O", 0.0414, 0.955, 0.7758], ["O", 0.8326, 0.5486, 0.7174], ["Al", 0.6754, 0.0562, 0.9458], ["O", 0.3895, 0.732, 0.6268], ["O", 0.1807, 0.6429, 0.673], ["O", 0.4979, 0.3285, 0.9163], ["O", 0.8422, 0.2427, 0.9423]]}, "definitions": "The barrier for holes is the channel's valence edge less the insulator's, and that for electrons is the insulator's conduction edge less the channel's. By our own rule, the glass's valence edge passes over one filled level for every 20 anions, which in oxides usually puts it 0.2 to 0.7 eV under the highest, and with nitrogen can put it further. Its conduction edge passes over up to as many empty levels that are spread over fewer than ten atoms.", "run_times": ["r²SCAN and HSE06 on the channel's crystal (4 atoms): 11 s on 16 vCPUs (Intel Xeon).", "melt, quench and vibrations of the glass with PET-MAD, 6 runs (116 atoms): 2,317 to 2,415 s each on 4 vCPUs (AMD EPYC).", "r²SCAN relaxation of the glass in the DFT code, 6 runs (116 atoms): 118 to 211 s each on 16 vCPUs (AMD EPYC, Intel Xeon).", "levels of the glass in the DFT code, once with HSE06 and twice with dielectric-dependent PBE0, 6 runs (116 atoms): 167 to 314 s each on 16 vCPUs (AMD EPYC, Intel Xeon).", "melt and quench of the insulator on the channel with PET-MAD, 10 runs (304 atoms): 1,662 to 3,035 s each on 16 vCPUs (AMD EPYC).", "r²SCAN relaxation of the stack in the DFT code, 10 runs (394 atoms): 287 to 1,329 s each on 16 vCPUs (AMD EPYC, Intel Xeon)."]}